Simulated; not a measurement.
{"formula": "Hf2ZrNi4Bi2Sb2", "space_group": "I-42m", "property": "relaxed structure and formation energy", "method": {"name": "r²SCAN", "program": "dft", "known_error": "On compounds other than oxides and halides in our tests, it missed measured formation enthalpies by 0.06 eV per atom and volumes by 1.6% on average. Its competing phases and elements may have used one too. Put on one zero, their energies agreed within 0.13 meV per atom in nine of ten, but about one magnetic run in fifty ended in another state."}, "notes": ["A learned potential took the relaxation's first steps, and DFT finished it. No distortion of lower symmetry was looked for, except any that an order of spins or orbitals brings, so the crystal may be unstable against one.", "The values with spin–orbit coupling rest on a further run, with no atom moved. All the others leave it out. In our tests on four compounds of Pb, formation energies lay 0.12 eV per atom below measured enthalpies on average without the coupling, and 0.03 below with it.", "The hull is built from a list of measured and predicted phases of these elements, in the same method. Most of those were relaxed by a learned potential and then loosely by DFT, which in a few left the potential's cell as it was.", "In our tests the cohesive energies of 22 transition metals missed by 0.4 eV per atom on average, and a compound carries its elements' errors in proportion.", "Without spin–orbit coupling, which lowers free atoms of Tl, Pb, Bi and Po, the cohesive energy is too high.", "Our list of phases has no other structure of this formula, so none was compared.", "Without spin–orbit coupling, the gap in r²SCAN of a compound of Pb, Bi or Po can be far wider than the real one, as it is in PbTe and Bi₂Te₃."], "caution": "Some of these results are doubtful; see the notes after them.", "structure": {"cell": {"a": 6.101, "c": 12.155}, "sites": [["Hf", "4d", 0, 0.5, 0.25], ["Zr", "2a", 0, 0, 0], ["Ni", "8i", 0.2383, 0.2383, 0.1342], ["Bi", "4c", 0, 0.5, 0], ["Sb", "4e", 0, 0, 0.2621]], "relaxed_in": "r²SCAN", "before_relaxation": {"source": "a calculated one from the Open Quantum Materials Database", "space_group": "I-42m", "cell": {"a": 6.142, "c": 12.252}, "sites": [["Hf", "4d", 0, 0.5, 0.25], ["Zr", "2a", 0, 0, 0], ["Ni", "8i", 0.2392, 0.2392, 0.1344], ["Bi", "4c", 0, 0.5, 0], ["Sb", "4e", 0, 0, 0.2616]]}}, "values": {"formation_energy_eV_per_atom": -0.551, "energy_above_hull_meV_per_atom": 0, "cohesive_energy_eV_per_atom": 4.79, "band_gap_eV": 0.59, "gap_is_direct": false, "least_direct_gap_eV": 1.08, "density_g_per_cm3": 9.87, "volume_Å3_per_atom": 20.57, "magnetic_order": "none", "formation_energy_with_spin_orbit_eV_per_atom": -0.528, "band_gap_with_spin_orbit_eV": 0.59, "least_direct_gap_with_spin_orbit_eV": 1.08, "dimensions_of_bonding": 3, "is_polar": false, "nearest_neighbours_Å": {"Hf–Ni": 2.58, "Ni–Sb": 2.58, "Zr–Ni": 2.62, "Ni–Bi": 2.71}, "neighbours": {"Hf": "4 Ni at 2.58 Å, 2 Bi at 3.04 Å and 4 Sb at 3.05 Å", "Zr": "4 Ni at 2.62 Å, 4 Bi at 3.05 Å and 2 Sb at 3.19 Å", "Ni": "2 Hf at 2.58 Å, 2 Sb at 2.58 and 2.59 Å, 1 Zr at 2.62 Å and 2 Bi at 2.71 Å", "Bi": "4 Ni at 2.71 Å, 2 Hf at 3.04 Å and 2 Zr at 3.05 Å", "Sb": "4 Ni (2 at 2.58 and 2 at 2.59 Å), 4 Hf at 3.05 Å and 1 Zr at 3.19 Å"}, "lowest_mixture_of_other_formulas": [{"formula": "Hf3Ni4Sb4", "space_group": "I-42m", "share_of_atoms": 0.5, "formation_energy_eV_per_atom": -0.67, "structure_is_from": "OQMD"}, {"formula": "Zr3Ni4Bi4", "space_group": "I-42m", "share_of_atoms": 0.333, "formation_energy_eV_per_atom": -0.445, "structure_is_from": "OQMD"}, {"formula": "HfNiBi", "space_group": "Pmma", "share_of_atoms": 0.114, "formation_energy_eV_per_atom": -0.393, "structure_is_from": "Alexandria"}, {"formula": "HfNi3", "space_group": "R-3m", "share_of_atoms": 0.03, "formation_energy_eV_per_atom": -0.498, "structure_is_from": "the Materials Project"}, {"formula": "Bi", "share_of_atoms": 0.023}], "energy_above_that_mixture_meV_per_atom": -8}, "notes_on_the_results": {"notes": ["With a gap as narrow as this crystal's, r²SCAN can put the wrong valley lowest, as it does in Ge.", "The formation energy is relative to hcp Hf, ω-Zr (lower in r²SCAN than its usual form), ferromagnetic fcc Ni, rhombohedral Bi and rhombohedral Sb.", "No moments survive from a start with parallel spins.", "The band gap is indirect, from the zone-boundary point k = (0.5, 0.5, 0) to the zone-boundary point k = (0, 0, 1). The least direct gap lies at Γ. Here k is in the reciprocal axes of the conventional cell."]}, "run_times": {"relaxation_and_ground_state": ["The learned potential PET-OMat, first guess at the structure, which DFT may not use (11 atoms): 12 s on 4 vCPUs (Intel Xeon).", "r²SCAN single point, 4 runs (11 atoms): from 16 s (75 k-points) to 36 s (75 k-points, spin-polarised) on 4 vCPUs (AMD EPYC), summing to 1.8 min.", "r²SCAN relaxation (11 atoms, 75 k-points, 5 steps): 23 s on 4 vCPUs (AMD EPYC).", "r²SCAN single point with band energies, 2 runs (11 atoms, 5×5×5 k-mesh): 29 s (bands at 24 k-points) and 48 s (bands at 71 k-points) on 4 vCPUs (AMD EPYC).", "r²SCAN+SOC single point with band energies (11 atoms, 75 k-points, bands at 9 k-points): 20 s on 16 vCPUs (AMD EPYC).", "Together these used 20 vCPU-minutes."]}}